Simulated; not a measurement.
{"material": "amorphous Si₇₃Ca₂₇ oxynitride with 35% N", "family": "silicate glasses and oxynitrides", "design": {"base": "Si", "second": "Ca", "second_percent": 27, "third": null, "third_percent": 0, "fourth": null, "fourth_percent": 0, "nitrogen": 35}, "nominal_atomic_percent": {"Ca": 10.92, "N": 20.84, "O": 38.71, "Si": 29.53}, "method": "One cell of this glass, which learned potentials quenched from the melt and DFT then relaxed. One cell's values scatter about the glass's. Springs kept the hot anions from pairing. So fast a quench leaves more disorder than a real glass has, and the composition may really crystallise or unmix. VASP then calculated the cells in r²SCAN+rVV10 at one k-point, without spin. A cell counts as relaxed if no force is over 0.15 eV/Å. A learned potential proposes how the ions follow a strain or a field, and directions in which it slides are pinned. That can leave one cell's modulus a fifth too high. The moduli are Voigt's averages, an upper bound. Neighbours are counted within 1.32 times the cation's usual distance to its three nearest anions, and their means are over the cations. The mean bond length averages each kind of bond's median. The formation energy is from the elements' crystals and molecules, whose runs had their own cutoff and k-meshes, with no correction. The electrons' responses are plain r²SCAN's. The spectrum is of independent electrons on a finer mesh, with the empty bands raised by HSE06's shift. Tauc's line is fitted where α is 30,000 to 200,000 per cm, and no gap is given where it ends well below the cells' lowest transitions. The index is at 633 nm, from ε∞ in a finite field, with that spectrum's dispersion.", "check_against_measurements": {"summary": "Against measurements on dense films and bulk glasses of oxides and oxynitrides, this method's mean error, and its root-mean-square error in a change, were: density 1% low and 5% (45 cases); Young's modulus 18% low and 21% (29 cases); index 1% high and 3% (34 cases); dielectric constant κ 3% low and 37% (76 cases); Tauc gap 13% low and 23% (31 cases, and 1 with no value). Over amorphous materials of all sorts, they were 1% high and 2% for 50 bond lengths, and 1% high and 13% for 53 coordination numbers. No formation energy or thermal conductivity was compared.", "properties": {"density": {"bar": "met", "least_change_taken_as_resolved": "12%"}, "Young's modulus": {"bar": "missed, with an error in a change of 21% (23% among films), against a bar of 11% and 64% for predicting no change", "least_change_taken_as_resolved": "26%"}, "refractive index": {"bar": "missed, with an error in a change of 4.1% among films, against a bar of 3.5% and 19% for predicting no change", "least_change_taken_as_resolved": "7%"}, "dielectric constant κ": {"bar": "missed, with an error in a change of 37% (45% among films), against a bar of 15% and 90% for predicting no change", "least_change_taken_as_resolved": "45%"}, "Tauc gap": {"bar": "missed, with an error in a change of 23%, against a bar of 9% and 39% for predicting no change", "least_change_taken_as_resolved": "26%"}, "mean bond length": {"bar": "missed, with an error in a change of 2.7% among films, against a bar of 2% and 22% for predicting no change", "least_change_taken_as_resolved": "4%"}, "mean coordination number": {"bar": "missed, with an error in a change of 13% (15% among films), against a bar of 10% and 69% for predicting no change", "least_change_taken_as_resolved": "17%"}}}, "atoms_in_the_cell": {"Ca": 11, "N": 22, "O": 40, "Si": 31}, "density_g_per_cm3": 2.762, "youngs_modulus_gpa": 102.917, "mean_coordination": 4.524, "mean_bond_length_angstrom": 1.928, "formation_energy_ev_per_atom": -2.362, "static_dielectric_constant": 7.768, "refractive_index": 1.735, "tauc_gap_ev": 5.571, "bulk_modulus_gpa": 83.505, "shear_modulus_gpa": 39.749, "electronic_dielectric_constant": 2.948, "hse06_gap_between_levels_at_gamma_ev": 4.775, "failures": [], "structure_from_the_learned_potential": {"cubic_cell_side_angstrom": 11.1, "positions_angstrom": {"Ca": [[7.226, 7.697, 8.244], [7.036, 4.999, 6.352], [3.955, 6.796, 6.338], [10.762, 3.564, 3.098], [3.305, 3.15, 10.484], [2.525, 9.841, 7.068], [7.325, 8.318, 0.145], [11.084, 8.43, 2.322], [11.078, 1.9, 10.677], [1.514, 1.576, 5.474], [7.465, 3.915, 2.604]], "N": [[8.678, 10.478, 8.151], [8.533, 2.041, 9.498], [3.923, 3.057, 3.79], [10.724, 10.747, 3.747], [10.607, 8.34, 8.006], [8.86, 9.696, 5.53], [0.801, 10.287, 1.125], [3.657, 2.257, 6.402], [0.1, 10.817, 6.721], [10.975, 6.076, 6.064], [2.038, 0.91, 3.235], [5.323, 4.666, 1.859], [6.441, 3.117, 5.024], [4.553, 7.171, 4.077], [7.01, 8.501, 3.69], [6.439, 0.706, 9.513], [4.249, 10.706, 11.059], [10.625, 1.538, 1.978], [1.856, 4.414, 7.424], [8.971, 2.065, 4.225], [8.892, 6.999, 9.883], [6.597, 5.903, 10.543]], "O": [[4.154, 4.087, 8.632], [8.427, 10.782, 10.934], [8.932, 8.013, 1.654], [2.277, 5.737, 5.053], [8.474, 3.138, 6.802], [10.608, 3.409, 8.385], [3.345, 9.321, 5.151], [1.249, 3.821, 10.183], [6.083, 9.153, 9.51], [4.237, 5.535, 10.615], [2.137, 7.799, 3.222], [9.218, 4.855, 4.174], [6.633, 9.462, 6.47], [8.77, 4.563, 0.501], [0.335, 5.98, 3.332], [5.702, 5.978, 8.063], [0.285, 8.588, 5.35], [9.509, 7.451, 4.058], [8.311, 0.105, 2.496], [10.819, 10.615, 9.595], [7.38, 0.909, 6.252], [3.987, 10.781, 8.662], [0.723, 3.611, 5.05], [7.11, 1.814, 0.764], [4.468, 4.569, 6.099], [2.017, 9.652, 9.792], [6.34, 10.279, 1.283], [5.974, 3.472, 9.98], [0.208, 5.968, 9.03], [4.053, 9.42, 2.488], [3.163, 2.873, 1.547], [7.248, 6.22, 2.972], [1.991, 7.639, 7.135], [8.29, 4.636, 8.873], [2.149, 1.219, 10.08], [0.096, 8.153, 10.692], [2.674, 5.236, 2.463], [5.541, 7.333, 1.461], [7.573, 7.125, 6.053], [4.669, 0.848, 2.371]], "Si": [[8.99, 3.27, 8.346], [8.124, 0.329, 9.419], [5.88, 7.242, 3.119], [7.84, 2.265, 5.449], [7.879, 10.557, 6.625], [8.268, 5.479, 10.381], [9.56, 0.896, 3.199], [4.758, 3.063, 5.276], [3.478, 3.727, 7.216], [3.57, 8.544, 3.789], [5.312, 10.533, 9.667], [4.732, 10.547, 1.572], [10.552, 10.017, 5.303], [7.52, 8.564, 5.327], [5.373, 5.084, 9.41], [7.555, 0.255, 1.124], [2.955, 10.964, 9.997], [1.134, 4.872, 5.936], [10.463, 7.313, 9.44], [3.886, 4.121, 2.449], [6.904, 2.221, 10.245], [10.193, 6.043, 4.527], [0.697, 0.318, 2.408], [8.274, 7.544, 3.003], [0.633, 9.703, 10.691], [10.406, 10.083, 8.053], [0.443, 7.625, 6.696], [0.75, 4.451, 8.814], [1.974, 6.204, 3.524], [5.414, 5.843, 0.679], [3.374, 1.75, 2.796]]}}, "structure_relaxed_by_dft": {"cubic_cell_side_angstrom": 11.075, "positions_angstrom": {"Ca": [[7.226, 7.678, 8.212], [7.005, 4.992, 6.337], [3.958, 6.797, 6.336], [10.713, 3.561, 3.091], [3.327, 3.132, 10.466], [2.515, 9.813, 7.06], [7.308, 8.297, 0.139], [11.058, 8.395, 2.28], [11.073, 1.902, 10.655], [1.499, 1.577, 5.474], [7.435, 3.903, 2.598]], "N": [[8.65, 10.444, 8.134], [8.525, 2.04, 9.472], [3.915, 3.047, 3.78], [10.699, 10.704, 3.725], [10.588, 8.324, 8.001], [8.833, 9.678, 5.517], [0.83, 10.268, 1.115], [3.655, 2.253, 6.388], [0.086, 10.802, 6.704], [10.94, 6.06, 6.065], [2.03, 0.899, 3.25], [5.303, 4.654, 1.847], [6.435, 3.111, 5.0], [4.531, 7.13, 4.059], [6.982, 8.482, 3.67], [6.432, 0.711, 9.501], [4.236, 10.673, 11.028], [10.604, 1.529, 1.973], [1.855, 4.406, 7.413], [8.975, 2.066, 4.22], [8.87, 6.988, 9.864], [6.578, 5.899, 10.52]], "O": [[4.156, 4.072, 8.612], [8.417, 10.747, 10.921], [8.91, 8.006, 1.642], [2.273, 5.721, 5.049], [8.471, 3.139, 6.78], [10.596, 3.414, 8.373], [3.344, 9.278, 5.156], [1.273, 3.81, 10.167], [6.086, 9.132, 9.48], [4.216, 5.532, 10.585], [2.124, 7.783, 3.216], [9.174, 4.849, 4.177], [6.601, 9.443, 6.45], [8.743, 4.547, 0.507], [0.325, 5.962, 3.338], [5.697, 5.973, 8.037], [0.293, 8.572, 5.35], [9.486, 7.444, 4.046], [8.283, 0.096, 2.512], [10.782, 10.602, 9.577], [7.361, 0.918, 6.245], [3.988, 10.758, 8.63], [0.713, 3.603, 5.038], [7.099, 1.81, 0.775], [4.47, 4.566, 6.077], [2.001, 9.629, 9.732], [6.324, 10.242, 1.27], [5.967, 3.473, 9.974], [0.223, 5.964, 9.024], [4.04, 9.393, 2.486], [3.131, 2.854, 1.544], [7.231, 6.204, 2.943], [1.995, 7.609, 7.125], [8.265, 4.631, 8.852], [2.147, 1.221, 10.036], [0.093, 8.14, 10.685], [2.655, 5.219, 2.452], [5.514, 7.329, 1.448], [7.557, 7.113, 6.026], [4.66, 0.844, 2.366]], "Si": [[8.977, 3.269, 8.327], [8.118, 0.325, 9.406], [5.858, 7.226, 3.103], [7.834, 2.265, 5.435], [7.849, 10.536, 6.611], [8.248, 5.472, 10.361], [9.542, 0.889, 3.192], [4.753, 3.049, 5.263], [3.475, 3.722, 7.197], [3.561, 8.512, 3.783], [5.31, 10.512, 9.639], [4.72, 10.516, 1.568], [10.526, 9.994, 5.285], [7.495, 8.556, 5.299], [5.362, 5.081, 9.386], [7.54, 0.247, 1.133], [2.948, 10.934, 9.963], [1.125, 4.861, 5.931], [10.441, 7.301, 9.429], [3.87, 4.106, 2.439], [6.902, 2.223, 10.227], [10.157, 6.035, 4.53], [0.702, 0.311, 2.402], [8.25, 7.531, 2.991], [0.633, 9.689, 10.661], [10.376, 10.062, 8.034], [0.444, 7.605, 6.694], [0.768, 4.451, 8.805], [1.968, 6.186, 3.52], [5.387, 5.84, 0.674], [3.361, 1.741, 2.798]]}}, "run_times": ["melt and quench on the learned potential PET-MAD-S 1.6 (with VASP's single points, to correct its pressure), 6 runs (96 to 104 atoms): 5,140 to 7,930 s each on 4 vCPUs (AMD EPYC).", "r²SCAN+rVV10 relaxation in VASP, 6 runs (96 to 104 atoms): 212 to 622 s each on 16 vCPUs (AMD EPYC, Intel Xeon).", "r²SCAN response to a field in VASP, 4 runs (96 to 104 atoms): 762 to 2,087 s each on 16 vCPUs (AMD EPYC, Intel Xeon).", "r²SCAN+rVV10 force constants in VASP, 4 runs (96 to 104 atoms): 599 to 1,111 s each on 16 vCPUs (AMD EPYC, Intel Xeon).", "r²SCAN+rVV10 elastic constants in VASP, 6 runs (96 to 104 atoms): 838 to 1,566 s each on 16 vCPUs (AMD EPYC, Intel Xeon).", "HSE06 levels in VASP, 4 runs (96 to 104 atoms): 146 to 227 s each on 16 vCPUs (AMD EPYC).", "r²SCAN optical spectrum in VASP, 4 runs (96 to 104 atoms): 575 to 760 s each on 16 vCPUs (AMD EPYC, Intel Xeon)."]}